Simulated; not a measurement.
{"formula": "Y2Co4InGe3", "space_group": "P-4m2", "property": "a calculation that gave no result", "of": {"calculation": "magnetocrystalline anisotropy", "settings": {"functional": "r2SCAN", "self-consistent": false}}, "method": {"name": "magnetocrystalline anisotropy, for the crystal as relaxed in r²SCAN", "program": "dft"}, "notes": ["The remaining notes are on the crystal's structure and ground state.", "r²SCAN puts the magnetic metals Cr, Fe and Co too low in energy beside many of their compounds, so one that has been made can seem unstable, most of all where that element is among its competing phases.", "r²SCAN can give a metal moments that are too large, or that the real one lacks, and can choose the wrong order."], "caution": "The crystal's structure or ground state is in some doubt; see the notes after the results.", "structure": {"cell": {"a": 4.008, "c": 10.312}, "sites": [["Y", "2g", 0, 0.5, 0.2372], ["Co", "1a", 0, 0, 0], ["Co", "1b", 0.5, 0.5, 0], ["Co", "2g", 0, 0.5, 0.6527], ["In", "1c", 0.5, 0.5, 0.5], ["Ge", "1d", 0, 0, 0.5], ["Ge", "2g", 0, 0.5, 0.8793]], "relaxed_in": "r²SCAN", "starting_structure": "a guess, made by putting other elements into a known structure and scaling its cell"}, "ground_state": {"method": "r²SCAN", "program": "dft", "energy_above_hull_meV_per_atom": 140, "magnetic_order": "antiferromagnetic"}, "notes_on_the_results": {"notes": ["The anisotropy is not settled, since the spins' response to spin–orbit coupling comes out unstable. An unstable response may be the method's fault, or the calculated collinear order may be no minimum.", "The remaining notes are on the crystal's structure and ground state.", "In its magnetic order, a distortion strains the crystal by up to 1.1% and shifts atoms by up to 0.07 Å, which is averaged out in the structure that is given."]}, "run_times": {"this_calculation": ["r²SCAN single point with force-theorem magnetic anisotropy, stopped by an error, 3 runs (20 atoms, 150 k-points, spin-polarised): 7.0 to 43 min each on 16 vCPUs (AMD EPYC), summing to 73 min."]}}